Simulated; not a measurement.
{"formula": "Ga5As2PS3", "space_group": "Pmm2", "property": "infrared spectrum", "method": {"name": "r²SCAN, from the harmonic vibrations at Γ and the Born charges", "program": "dft", "known_error": "In our tests of r²SCAN on 200 measured infrared and Raman lines of 41 crystals, half of the frequencies were within 1.6% and nine in ten within 7%, soft ones worst, but no intensity was compared with a measurement."}, "notes": ["By symmetry, the optical modes are 4A2, seen in Raman spectra alone; and 10A1 + 6B1 + 10B2, seen in both Raman and infrared spectra.", "Only a few kinds of bond are examined in naming a mode's motion, so it may also stretch others.", "The lines are at their harmonic, transverse frequencies. Stability away from Γ wasn't calculated. Intensities are areas, averaged over directions and for a mole of the formula as it's written. A relative one has the largest as 100, and is null where symmetry forbids the line. Brackets give the direction of the field that is absorbed. Only the main shares of the kinetic energy are given.", "The remaining notes are on the crystal's structure and ground state.", "The gap in r²SCAN is typically 20 to 30% too narrow, by our tests."], "structure": {"cell": {"a": 3.853, "b": 11.556, "c": 5.521}, "sites": [["Ga", "1a", 0, 0, 0], ["Ga", "2g", 0, 0.3448, 0.0127], ["Ga", "2h", 0.5, 0.1686, 0.4881], ["As", "2g", 0, 0.174, 0.7508], ["P", "1c", 0.5, 0, 0.2465], ["S", "1b", 0, 0.5, 0.7801], ["S", "2h", 0.5, 0.3373, 0.2628]], "relaxed_in": "r²SCAN", "starting_structure": "a calculated one, made by putting other elements into a structure from the Materials Project or the Crystallography Open Database and relaxing it with the learned potential PET-OMat"}, "values": {"infrared_active_lines": 26, "strongest_line_cm-1": 268, "its_intensity_km_per_mol": 616, "total_intensity_km_per_mol": 3356, "highest_polar_longitudinal_frequency_cm-1": 435, "lines": [{"frequency_cm-1": 54, "symmetry": "A2", "relative_intensity": null, "raman_active": true, "kinetic_energy": "Ga 60%, As 26%"}, {"frequency_cm-1": 70, "symmetry": "B2 (∥ b)", "relative_intensity": 0, "raman_active": true, "kinetic_energy": "Ga 60%, As 20%, S 19%"}, {"frequency_cm-1": 74, "symmetry": "B1 (∥ a)", "relative_intensity": 0, "raman_active": true, "kinetic_energy": "Ga 44%, S 43%"}, {"frequency_cm-1": 85, "symmetry": "B1 (∥ a)", "relative_intensity": 9, "raman_active": true, "kinetic_energy": "S 61%, Ga 37%"}, {"frequency_cm-1": 89, "symmetry": "A2", "relative_intensity": null, "raman_active": true, "kinetic_energy": "Ga 71%, As 22%"}, {"frequency_cm-1": 95, "symmetry": "B1 (∥ a)", "relative_intensity": 0, "raman_active": true, "kinetic_energy": "Ga 71%, P 15%"}, {"frequency_cm-1": 98, "symmetry": "B2 (∥ b)", "relative_intensity": 1, "raman_active": true, "kinetic_energy": "Ga 69%"}, {"frequency_cm-1": 103, "symmetry": "A1 (∥ c)", "relative_intensity": 0, "raman_active": true, "kinetic_energy": "Ga 70%, S 17%"}, {"frequency_cm-1": 121, "symmetry": "A1 (∥ c)", "relative_intensity": 0, "raman_active": true, "kinetic_energy": "Ga 50%, S 26%, As 23%"}, {"frequency_cm-1": 133, "symmetry": "B2 (∥ b)", "relative_intensity": 1, "raman_active": true, "kinetic_energy": "Ga 65%, As 20%, S 15%"}, {"frequency_cm-1": 150, "symmetry": "A1 (∥ c)", "relative_intensity": 7, "raman_active": true, "kinetic_energy": "Ga 65%, S 25%"}, {"frequency_cm-1": 170, "symmetry": "B2 (∥ b)", "relative_intensity": 0, "raman_active": true, "kinetic_energy": "Ga 62%, S 29%"}, {"frequency_cm-1": 206, "symmetry": "A1 (∥ c)", "relative_intensity": 2, "raman_active": true, "kinetic_energy": "S 39%, As 32%, Ga 27%"}, {"frequency_cm-1": 240, "symmetry": "A1 (∥ c)", "relative_intensity": 5, "raman_active": true, "kinetic_energy": "Ga 74%, As 21%"}, {"frequency_cm-1": 243, "symmetry": "B2 (∥ b)", "relative_intensity": 0, "raman_active": true, "kinetic_energy": "Ga 49%, S 35%, As 16%"}, {"frequency_cm-1": 253, "symmetry": "B2 (∥ b)", "relative_intensity": 7, "raman_active": true, "kinetic_energy": "As 62%, Ga 31%"}, {"frequency_cm-1": 262, "symmetry": "A1 (∥ c)", "relative_intensity": 16, "raman_active": true, "kinetic_energy": "As 52%, Ga 35%"}, {"frequency_cm-1": 267, "symmetry": "A2", "relative_intensity": null, "raman_active": true, "kinetic_energy": "S 77%, Ga 20%", "motion": "stretches Ga–S"}, {"frequency_cm-1": 268, "symmetry": "B1 (∥ a)", "relative_intensity": 100, "raman_active": true, "kinetic_energy": "S 79%, Ga 19%", "motion": "stretches Ga–S"}, {"frequency_cm-1": 273, "symmetry": "A2", "relative_intensity": null, "raman_active": true, "kinetic_energy": "Ga 49%, As 49%"}, {"frequency_cm-1": 274, "symmetry": "B2 (∥ b)", "relative_intensity": 47, "raman_active": true, "kinetic_energy": "Ga 47%, As 39%"}, {"frequency_cm-1": 275, "symmetry": "B1 (∥ a)", "relative_intensity": 40, "raman_active": true, "kinetic_energy": "As 51%, Ga 48%"}, {"frequency_cm-1": 279, "symmetry": "A1 (∥ c)", "relative_intensity": 38, "raman_active": true, "kinetic_energy": "Ga 48%, As 30%, S 21%"}, {"frequency_cm-1": 333, "symmetry": "B2 (∥ b)", "relative_intensity": 43, "raman_active": true, "kinetic_energy": "S 80%, Ga 19%", "motion": "stretches Ga–S"}, {"frequency_cm-1": 346, "symmetry": "A1 (∥ c)", "relative_intensity": 56, "raman_active": true, "kinetic_energy": "S 68%, Ga 17%, P 15%", "motion": "stretches Ga–S"}, {"frequency_cm-1": 356, "symmetry": "B1 (∥ a)", "relative_intensity": 41, "raman_active": true, "kinetic_energy": "P 75%, Ga 25%", "motion": "stretches Ga–P"}, {"frequency_cm-1": 368, "symmetry": "A1 (∥ c)", "relative_intensity": 26, "raman_active": true, "kinetic_energy": "S 51%, Ga 36%", "motion": "stretches Ga–S"}, {"frequency_cm-1": 369, "symmetry": "A1 (∥ c)", "relative_intensity": 0, "raman_active": true, "kinetic_energy": "P 54%, Ga 23%, S 23%", "motion": "stretches Ga–P"}, {"frequency_cm-1": 371, "symmetry": "B2 (∥ b)", "relative_intensity": 34, "raman_active": true, "kinetic_energy": "P 75%, Ga 18%", "motion": "stretches Ga–P"}, {"frequency_cm-1": 416, "symmetry": "B2 (∥ b)", "relative_intensity": 70, "raman_active": true, "kinetic_energy": "S 72%, Ga 25%", "motion": "stretches Ga–S"}]}, "ground_state": {"method": "r²SCAN", "program": "dft", "energy_above_hull_meV_per_atom": 17, "magnetic_order": "none"}, "notes_on_the_results": {"notes": ["The Born charges, as means over directions and each element's atoms, are 2.37 for Ga, −1.71 for As, −1.98 for P and −2.15 for S. A line's dipole needn't follow from the mean Born charges, since their principal values run from 1.61 to 3.37 for Ga and from −3.76 to −1.00 for S."]}, "run_times": {"this_property": ["r²SCAN DFPT Γ-point phonons, permittivity and Born charges with their ground state (11 atoms, 64 k-points, 512-point k-mesh for the density and further k-points of its own for the field's response): 95 s on 16 vCPUs (AMD EPYC)."]}}